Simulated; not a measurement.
{"formula": "Mn3O4", "space_group": "I4_1/amd", "property": "the optical frequencies, with the atoms that move in each", "method": {"name": "lattice dynamics at Γ, starting from the crystal as relaxed in r²SCAN0", "program": "our DFT code", "run_in": "r²SCAN0", "as_run": ["Our DFT code calculated the vibrations at Γ from displacements in r²SCAN0, for the relaxed crystal, in its magnetic order and averaged over that order's domains. The force constants come from a coarser k-mesh than usual, on which soft polar vibrations come out too soft."], "in_general": "The harmonic frequencies at the zone centre of the primitive cell are calculated in the ground state's own method and magnetic order, for a metal or an insulator. They leave out the longitudinal shift, anharmonicity and the rest of the zone, so they can't show that a crystal is stable. Against 15 or more crystals' measurements, r²SCAN's and HSE06's highest frequency was typically 2 or 3% off, more if soft. Our DFT code gives the force constants, or VASP the forces on displaced atoms, from which our own scripts take them. The scripts impose the crystal's symmetry and the acoustic sum rule, and find the modes."}, "structure": {"origin_choice": 2, "cell": {"a": 5.738, "c": 9.423}, "sites": [["Mn", "4a", 0, 0.75, 0.125], ["Mn", "8d", 0, 0, 0.5], ["O", "16h", 0, 0.0291, 0.2584]], "relaxed_in": "r²SCAN0", "starting_structure": "a measured one from the Crystallography Open Database"}, "values": {"lowest_optical_vibration_at_Γ_in_cm⁻¹": 131, "highest_vibration_at_Γ_without_the_longitudinal_shift_in_cm⁻¹": 698}, "notes_on_the_results": {"notes": ["Our DFT code calculated the vibrations at Γ from displacements in r²SCAN0, for the relaxed crystal, in its magnetic order and averaged over that order's domains. The force constants come from a coarser k-mesh than usual, on which soft polar vibrations come out too soft.", "Optical vibrations at Γ in cm⁻¹, each with the element that has the largest share of its kinetic energy: 131 (×2, 81% Mn), 174 (×2, 93% Mn), 179 (×2, 87% Mn), 189 (81% Mn), 197 (97% Mn), 206 (95% Mn), 234 (80% Mn), 252 (×2, 53% Mn), 294 (91% Mn), 302 (73% O), 305 (×2, 93% O), 339 (100% O), 376 (100% O), 386 (83% O), 390 (×2, 61% O), 393 (100% O), 409 (51% Mn), 414 (86% Mn), 484 (80% O), 494 (54% O), 497 (×2, 94% O), 501 (×2, 67% O), 537 (91% O), 606 (×2, 100% O), 614 (82% O), 628 (×2, 71% O), 657 (98% O), 663 (91% O), 698 (100% O). In a polar crystal these are the transverse frequencies.", "Each element's frequency in cm⁻¹, if one of its atoms moved in every primitive cell, all in step, with the other atoms held, as a root mean square over sites and directions: Mn 296 and O 477. The root mean square of all the frequencies at Γ, with the three acoustic ones as zero, is 410 cm⁻¹."]}, "run_times": {"this_calculation": ["Our DFT code, r²SCAN0 finite-difference Γ-point phonons with their ground state (14 atoms, 3×3×3 k-mesh, spin-polarised): 85 min on 16 vCPUs (AMD EPYC)."]}}